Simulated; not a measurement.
{"formula": "ZrTiMn", "space_group": "Imma", "property": "Bader charges", "method": {"name": "r²SCAN, with Bader's analysis of the density", "program": "our DFT code", "known_error": "In our tests on over 100 crystals, our DFT code's and VASP's mean charges of an element differed by 0.01 e in the median, and by about 0.3 e at most, in perchlorates, where our DFT code's match a calculation with all the electrons."}, "notes": ["A Bader charge is not an oxidation state: in a salt it's usually smaller, and in an alloy it also counts how the atoms share the space.", "Our own script averages the atoms' charges, and gives any maximum of the density on a bond between two like atoms of a non-metal or metalloid to those atoms.", "Electrons between the atoms, as in an electride, count as an atom's unless the density has a maximum there.", "The remaining notes are on the crystal's structure and ground state.", "r²SCAN can give a metal moments that are too large, or that the real one lacks, and can choose the wrong order.", "r²SCAN's large moments on Mn made several metals' volumes over 5% too large in our tests."], "values": {"mean_charges_e": {"Zr": 0.92, "Ti": 0.34, "Mn": -1.25}, "mean_basin_volumes_Å3": {"Zr": 18.3, "Ti": 15.3, "Mn": 21.1}}, "structure": {"cell": {"a": 5.392, "b": 5.388, "c": 7.537}, "sites": [["Zr", "4e", 0, 0.25, 0.6216], ["Ti", "4a", 0, 0, 0], ["Mn", "4c", 0.25, 0.25, 0.25]], "relaxed_in": "r²SCAN", "starting_structure": "a calculated one from the Alexandria database"}, "ground_state": {"method": "r²SCAN", "program": "our DFT code", "energy_above_hull_meV_per_atom": 10, "magnetic_order": "ferrimagnetic"}, "run_times": {"this_property": ["Our DFT code, r²SCAN single point with Bader charges (6 atoms, 9×9×9 k-mesh, spin-polarised): 64 s on 4 vCPUs (AMD EPYC)."]}}